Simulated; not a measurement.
{"formula": "Rb5Li6B11O22", "space_group": "C2", "property": "large polarons", "method": {"name": "r²SCAN, by Fröhlich's model and Feynman's solution of it, from the band masses, the Born charges and the vibrations at Γ", "program": "dft", "known_error": "In our tests on six simple semiconductors and halides, the electrons' coupling lay within 20% of the value that follows from measurements in five (listed by Devreese, arXiv:cond-mat/0004497) and was half of it in CuCl (whose measured phonon we took from memory), and holes, edges of d or f bands and compounds of Pb, Bi or Po weren't tested."}, "notes": ["Masses are in electron masses, at the polar phonons' energy from each band edge, and α is the Fröhlich coupling. The model leaves out short-range forces, which can trap a carrier whatever its α.", "Here k is in the reciprocal vectors of the cell that is given.", "The remaining notes are on the crystal's structure and ground state.", "The gap in r²SCAN is typically 20 to 30% too narrow, by our tests."], "caution": "Some of these results are doubtful; see the notes after them.", "structure": {"cell": {"a": 11.636, "b": 7.111, "c": 13.756, "beta": 106.98}, "sites": [["Rb", "2a", 0, 0, 0], ["Rb", "4c", 0.1795, 0.145, 0.7873], ["Rb", "4c", 0.2019, 0.3383, 0.4112], ["Li", "4c", 0.0805, 0.5249, 0.5946], ["Li", "4c", 0.2084, 0.3115, 0.046], ["Li", "4c", 0.2254, 0.6758, 0.7678], ["B", "2b", 0, 0.1488, 0.5], ["B", "4c", 0.0053, 0.8547, 0.4093], ["B", "4c", 0.0127, 0.7161, 0.7654], ["B", "4c", 0.0485, 0.4173, 0.164], ["B", "4c", 0.1457, 0.5602, 0.9257], ["B", "4c", 0.1572, 0.9091, 0.3162], ["O", "2b", 0, 0.3376, 0.5], ["O", "2b", 0, 0.7477, 0.5], ["O", "4c", 0.0462, 0.0453, 0.5892], ["O", "4c", 0.0517, 0.5333, 0.2454], ["O", "4c", 0.0629, 0.4119, 0.9144], ["O", "4c", 0.0633, 0.75, 0.6813], ["O", "4c", 0.07, 0.8637, 0.2253], ["O", "4c", 0.1181, 0.7105, 0.8587], ["O", "4c", 0.1305, 0.8771, 0.4067], ["O", "4c", 0.1408, 0.3125, 0.1587], ["O", "4c", 0.2362, 0.4805, 0.6831], ["O", "4c", 0.2504, 0.0558, 0.0012]], "relaxed_in": "r²SCAN", "starting_structure": "a measured one from the Crystallography Open Database"}, "values": {"electron_frohlich_coupling": 4.63, "electron_polaron_binding_meV": 204, "electron_polaron_mass_m_e": 2.1, "hole_frohlich_coupling": 24.7, "hole_polaron_binding_meV": null, "hole_polaron_mass_m_e": null, "mean_longitudinal_polar_phonon_meV": 41}, "ground_state": {"method": "r²SCAN", "program": "dft", "energy_above_hull_meV_per_atom": 2, "magnetic_order": "none"}, "notes_on_the_results": {"notes": ["ε∞ is 2.37 and ε₀ is 6.83, and 1/ε∞ − 1/ε₀, as a mean over directions, is 0.274. The longitudinal polar modes that screen most lie between 10 and 164 meV. One mean stands for them only roughly.", "Electrons, at Γ: the conductivity mass is 0.63, and α uses ⟨√m⟩² = 0.63. Summed over the polar modes, α is 4.63, and with a mean phonon of 41 meV the length √(ħ/2mω) is 12.1 Å. The polaron is bound by 204 meV, and its mass is 2.1.", "Holes, at a point near k = (0, 0.67, 0): the conductivity mass is 12, and α uses ⟨√m⟩² = 18. Summed over the polar modes, α is 24.71, and with a mean phonon of 42 meV the length √(ħ/2mω) is 2.2 Å. The polaron is bound by 2830 meV, and its mass is 160000. With the band's anisotropy, the coupling is taken to add to the polaron's mass as α = 28.93 would in a round band. By direction and band, the masses run from about 8.1 to 140 or more, so one mass stands for them only roughly. The polaron's binding and mass count as no value, since so strongly coupled a carrier may well trap itself and hop, which a large polaron's model doesn't describe."]}, "run_times": {"this_property": ["r²SCAN DFPT Γ-point phonons, permittivity and Born charges with their ground state (44 atoms, 24 k-points, further k-points of its own for the field's response): 4.8 min on 16 vCPUs (Intel Xeon).", "r²SCAN single point with band energies, 2 runs (44 atoms, 24 k-points): 1.9 min (bands at 105 k-points) and 2.7 min (bands at 197 k-points) on 16 vCPUs (Intel Xeon).", "r²SCAN single point with band energies (44 atoms, 24 k-points, bands at 1 k-point): 12 s on 16 vCPUs (AMD EPYC).", "Together these used 2.6 vCPU-hours."]}}